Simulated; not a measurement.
{"formula": "Na3PaU2Se6", "space_group": "C2/m", "property": "electric field gradients and quadrupole couplings", "method": {"name": "r²SCAN+rVV10", "program": "dft", "known_error": "In our tests on 74 crystals, none a known magnet or with a U, 83 quadrupole couplings lay typically 10% from the measured ones, but small ones can be far off, and in four salts with nearly degenerate d orbitals Fe's Mössbauer splittings were mostly 1.6 to 3 times too large."}, "notes": ["The gradients are for atoms at rest. Vzz is the tensor's principal value of largest size. A coupling is the size of eQVzz/h, for the isotope's tabulated quadrupole moment Q (Stone, IAEA, INDC(NDS)-0833, 2021). A site's number counts its element's sites in the structure's order.", "Spin–orbit coupling is left out, which can move the gradients at and beside Pa and U. In our tests it moved some heavy elements' by next to nothing, and Bi's in Bi₂Se₃ by over half.", "The gradients are those of the magnetic state, whose order, uneven filling of the orbitals or slight distortion can give a site a gradient or an asymmetry that the structure's symmetry forbids. Where it makes a site's atoms differ, the largest is given. An NQR line leaves out the hyperfine field of that order, which would split it.", "The remaining notes are on the crystal's structure and ground state.", "Few compounds of Pa have been made, so a missing competing phase is likelier than usual.", "A partly filled 5f shell has several states in r²SCAN, and a calculation can end in one that is up to 0.1 eV per atom above the lowest, with another gap and another ranking of the magnetic orders.", "The ground state's moments on protactinium and uranium are the spins alone, without the orbital moments that spin–orbit coupling brings. The real moments on protactinium and uranium, and their order, may be quite different, or they may vanish.", "r²SCAN puts the filled 5f levels of protactinium and uranium too high and the empty ones too low, which can close a gap.", "r²SCAN+rVV10 can give a metal moments that are too large, or that the real one lacks, and can choose the wrong order."], "caution": "Some of these results are doubtful; see the notes after them.", "structure": {"cell": {"a": 7.149, "b": 12.376, "c": 7.42, "beta": 108.72}, "sites": [["Na", "2a", 0, 0, 0], ["Na", "4g", 0, 0.3322, 0], ["Pa", "2d", 0, 0.5, 0.5], ["U", "4h", 0, 0.1667, 0.5], ["Se", "4i", 0.252, 0, 0.7424], ["Se", "8j", 0.2454, 0.3355, 0.7428]], "relaxed_in": "r²SCAN+rVV10", "starting_structure": "a calculated one from the Alexandria database"}, "values": {"sites": {"Na1": {"Vzz_1e21_V_per_m2": -0.14, "asymmetry": 0.62, "Vzz_axis": "at 44° to its shortest bond (to Se)", "isotope": "23Na", "quadrupole_coupling_size_MHz": 0.351, "highest_NQR_line_MHz": 0.186}, "Na2": {"Vzz_1e21_V_per_m2": -0.11, "asymmetry": 0.09, "Vzz_axis": "along c", "isotope": "23Na", "quadrupole_coupling_size_MHz": 0.281, "highest_NQR_line_MHz": 0.141}, "Pa": {"Vzz_1e21_V_per_m2": null}, "U": {"Vzz_1e21_V_per_m2": null}, "Se1": {"Vzz_1e21_V_per_m2": -0.9, "asymmetry": 0.14}, "Se2": {"Vzz_1e21_V_per_m2": -0.87, "asymmetry": 0.19}}}, "ground_state": {"method": "r²SCAN+rVV10", "program": "dft", "energy_above_hull_meV_per_atom": 8, "magnetic_order": "antiferromagnetic"}, "notes_on_the_results": {"notes": ["In 10²¹ V/m², Vzz comes out as +3.42 (asymmetry 0.21) at Pa and +3.96 (asymmetry 0.03) at U. That isn't given as a value, since the f shell may be partly filled, and this calculation can't be relied on for which of its orbitals are filled.", "At Se1 and Se2, a coarser mesh of k-points may change the gradient by up to a quarter, or by 0.04 × 10²¹ V/m² where it is small."]}, "run_times": {"this_property": ["r²SCAN+rVV10 single point with electric field gradients (24 atoms, 324 k-points, spin-polarised): 16 min on 32 vCPUs (Intel Xeon).", "r²SCAN+rVV10 single point with electric field gradients (24 atoms, 144 k-points, spin-polarised): 4.9 min on 16 vCPUs (Intel Xeon).", "Together these used 9.7 vCPU-hours."]}}